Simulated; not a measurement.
{"formula": "W4Ni2C", "space_group": "Fd-3m", "property": "plasma frequency and Fermi velocity", "method": {"name": "r²SCAN", "program": "The DFT code and BoltzTraP2 26.3.1", "known_error": "In our tests on 28 metals, its plasma frequencies missed the measured ones by 13% in the median and were mostly too high, most of all in the magnets Fe and FeSn, at 1.7 and 2.6 times the measured."}, "notes": ["BoltzTraP2 interpolated the bands from 72 irreducible k-points. The sums over the Fermi surface are at 300 K, without spin–orbit coupling. The plasma frequency is Drude's, unscreened. All electrons are taken to have one mean free path λ, which isn't calculated. Correlations that make electrons heavier are left out."], "values": {"plasma_frequency_eV": 3.58, "rms_fermi_velocity_1e5_m_per_s": 3.43, "resistivity_times_mean_free_path_1e-16_ohm_m2": 14.4}, "structure": {"origin_choice": 2, "cell": {"a": 11.246}, "sites": [["W", "16c", 0, 0, 0], ["W", "48f", 0.4339, 0.125, 0.125], ["Ni", "32e", 0.208, 0.208, 0.208], ["C", "16d", 0.5, 0.5, 0.5]], "relaxed_in": "r²SCAN", "starting_structure": "a calculated one from the Materials Project"}, "ground_state": {"method": "r²SCAN", "program": "dft", "energy_above_hull_meV_per_atom": 2, "magnetic_order": "none"}, "notes_on_the_results": {"notes": ["On their own k-mesh, these sums have 0.53 states per eV and atom at the Fermi level."]}, "run_times": {"this_property": ["r²SCAN single point with band energies, 5 runs (28 atoms, 5×5×5 k-mesh): from 10 s (bands at 16 k-points) to 71 s (bands at 320 k-points) on 16 vCPUs (AMD EPYC), summing to 3.1 min.", "BoltzTraP2, band interpolation and Boltzmann transport, 3 runs (28 atoms, 12 bands): from 4 s (16 irreducible k-points) to 4 s (72 irreducible k-points) on 4 vCPUs (AMD EPYC), summing to 12 s.", "Together these used 51 vCPU-minutes."]}}